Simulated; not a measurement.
{"formula": "Er3CuGeS7", "space_group": "P6_3", "property": "relaxed structure and formation energy", "method": {"name": "r²SCAN", "program": "our DFT code", "known_error": "On compounds of trivalent lanthanides with 4f in the core in our tests, it missed measured volumes by 1.5% and five formation enthalpies by 0.1 eV per atom on average. Its competing phases and elements may have used one too. Put on one zero, their energies agreed within 0.13 meV per atom in nine of ten, but about one magnetic run in fifty ended in another state."}, "notes": ["A learned potential took the relaxation's first steps, and DFT finished it. No distortion of lower symmetry was looked for, except any that an order of spins or orbitals brings, so the crystal may be unstable against one.", "The hull is built from a list of measured and predicted phases of these elements, in the same method. Most of those were relaxed by a learned potential and then loosely by DFT, which in a few left the potential's cell as it was.", "A label such as S1 counts that element's sites, in the structure's order.", "Our list of phases has no other structure of this formula, so none was compared.", "Er is calculated as trivalent, with its 4f electrons held in the core, so their moment and levels are left out. Its PAW file is pslibrary's, regenerated with an added f projector that was set by agreement with VASP.", "Holding 4f in the core leaves false steps in formation energy from one lanthanide to the next. The energy above the hull mostly cancels these steps. A frozen 4f shell overstates the lanthanides' contraction. In our r²SCAN tests against measured cells, insulators' volumes were typically 2% too large with Pr or Nd and 1 to 2% too small with Dy to Tm, against 0.5% too large with Y, La or Lu.", "r²SCAN puts Cu's and Ag's filled d levels too high, so such a compound's gap is typically 0.6 to 1.1 eV too narrow, and can close."], "values": {"formation_energy_eV_per_atom": -1.66, "energy_above_hull_meV_per_atom": 0, "band_gap_eV": 2.04, "gap_is_direct": true, "least_direct_gap_eV": 2.04, "density_g_per_cm3": 5.96, "volume_Å3_per_atom": 20.01, "magnetic_order_without_4f_moments": "none", "dimensions_of_bonding": 3, "is_polar": true, "nearest_neighbours_Å": {"Ge–S": 2.2, "Cu–S": 2.21, "Er–S": 2.7}, "neighbours": {"Er": "8 S at 2.70 to 3.39 Å and 1 Cu at 3.09 Å [1 more S at 4.02 Å]", "Cu": "3 S at 2.21 Å, 2 Cu at 2.94 Å and 3 Er at 3.09 Å [CuS₃ trigonal plane]", "Ge": "4 S (1 at 2.20 and 3 at 2.22 Å) [GeS₄ tetrahedron, angles 103 to 115°]", "S1": "1 Ge at 2.20 Å and 3 Er at 2.88 Å", "S2": "1 Ge at 2.22 Å and 3 Er (1 at 2.78, 1 at 2.85 and 1 at 3.04 Å)", "S3": "1 Cu at 2.21 Å and 4 Er (3 at 2.70 to 2.79 and 1 at 3.39 Å)"}, "shortest_distances_of_other_pairs_Å": {"Er–Ge": 3.6}, "lowest_mixture_of_other_formulas": [{"formula": "Er2S3", "space_group": "Ia-3", "share_of_atoms": 0.625, "formation_energy_eV_per_atom": -2.407, "structure_is_by_analogy": true}, {"formula": "Cu5Ge2S7", "space_group": "C2", "share_of_atoms": 0.233, "formation_energy_eV_per_atom": -0.427, "structure_is_by_analogy": true}, {"formula": "GeS2", "space_group": "P2_1/c", "share_of_atoms": 0.138, "formation_energy_eV_per_atom": -0.402, "structure_is_from": "the Materials Project"}, {"formula": "Ge", "share_of_atoms": 0.004}], "energy_above_that_mixture_meV_per_atom": -1}, "measured": ["Measured: density 6.0248 g/cm³ (hexagonal, calculated from X-ray cell)."], "structure": {"cell": {"a": 9.706, "c": 5.886}, "sites": [["Er", "6c", 0.1407, 0.3593, 0], ["Cu", "2a", 0, 0, 0.086], ["Ge", "2b", "1/3", "2/3", 0.4199], ["S", "2b", "1/3", "2/3", 0.7938], ["S", "6c", 0.0961, 0.5735, 0.2586], ["S", "6c", 0.1068, 0.2609, 0.5589]], "relaxed_in": "r²SCAN", "before_relaxation": {"source": "a calculated one from the Materials Project", "space_group": "P6_3", "cell": {"a": 9.774, "c": 5.861}, "sites": [["Er", "6c", 0.1365, 0.3581, 0], ["Cu", "2a", 0, 0, 0.0828], ["Ge", "2b", "1/3", "2/3", 0.4198], ["S", "2b", "1/3", "2/3", 0.7975], ["S", "6c", 0.0962, 0.5764, 0.2555], ["S", "6c", 0.104, 0.2613, 0.5518]]}}, "notes_on_the_results": {"notes": ["Through its 8 S, Er shares faces with 2 Er, edges with 4 Er, 1 Cu and 1 Ge, and corners with 6 Er, 2 Cu and 2 Ge. Through its 3 S, Cu shares edges with 3 Er, and corners with 6 Er. Through its 4 S, Ge shares edges with 3 Er, and corners with 6 Er.", "The formation energy is relative to hcp Er (taken without spin, though weak 5d moments would lower that metal by about 20 meV per atom in r²SCAN with 4f frozen), fcc Cu, diamond Ge and orthorhombic S₈.", "The Er₂S₃ in the mixture lies 11 meV per atom below a measured form, which is in space group P2_1/m (COD 1526828).", "The relaxed crystal is itself among the listed phases, one from the Materials Project, and the Materials Project or the COD lists a sample in its space group.", "No moments survive from a start with parallel spins.", "The band gap is direct, at a point near k = (0, 0, 0.33). Here k is in the reciprocal axes of the conventional cell."]}, "run_times": {"relaxation_and_ground_state": ["The learned potential PET-OMat, first guess at the structure, which DFT may not use (24 atoms): 8 s on 4 vCPUs (AMD EPYC).", "Our DFT code, r²SCAN single point (24 atoms, 36 k-points, spin-polarised): 62 s on 4 vCPUs (AMD EPYC).", "Our DFT code, r²SCAN single point (24 atoms, 112 k-points): 14 s on 16 vCPUs (AMD EPYC).", "Our DFT code, r²SCAN relaxation (24 atoms, 36 k-points, 6 steps): 17 s on 16 vCPUs (AMD EPYC).", "Our DFT code, r²SCAN single point with band energies, 2 runs (24 atoms, 36 k-points): 12 s (bands at 13 k-points) and 24 s (bands at 53 k-points) on 16 vCPUs (AMD EPYC).", "Our DFT code, r²SCAN single point with band energies (24 atoms, 36 k-points, bands at 6 k-points): 53 s on 4 vCPUs (AMD EPYC).", "Together these used 26 vCPU-minutes."]}}